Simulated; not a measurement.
{"formula": "Al2Ge2O7", "space_group": "C2/m", "property": "relaxed structure and formation energy", "method": {"name": "r²SCAN", "program": "dft", "known_error": "On oxides and halides in our tests, it missed measured formation enthalpies by 0.07 eV per atom and volumes by 1% on average. Its competing phases and elements may have used one too. Put on one zero, their energies agreed within 0.13 meV per atom in nine of ten, but about one magnetic run in fifty ended in another state."}, "notes": ["A learned potential took the relaxation's first steps, and DFT finished it. No distortion of lower symmetry was looked for, except any that an order of spins or orbitals brings, so the crystal may be unstable against one.", "The hull is built from a list of measured and predicted phases of these elements, in the same method. Most of those were relaxed by a learned potential and then loosely by DFT, which in a few left the potential's cell as it was.", "A label such as O1 counts that element's sites, in the structure's order.", "The formation energy is relative to fcc Al, diamond Ge and O₂ molecules.", "The gap in r²SCAN is typically 20 to 30% too narrow, by our tests."], "values": {"formation_energy_eV_per_atom": -2.381, "energy_above_hull_meV_per_atom": 123, "cohesive_energy_eV_per_atom": 5.55, "band_gap_eV": 4.58, "gap_is_direct": false, "least_direct_gap_eV": 4.62, "density_g_per_cm3": 4.4, "volume_Å3_per_atom": 10.68, "magnetic_order": "none", "dimensions_of_bonding": 3, "is_polar": false, "nearest_neighbours_Å": {"Ge–O": 1.69, "Al–O": 1.87}, "neighbours": {"Al": "6 O (2 at 1.87, 2 at 1.99 and 2 at 2.02 Å)", "Ge": "5 O (4 at 1.69 to 1.82 and 1 at 2.14 Å)", "O1": "2 Ge at 1.69 Å (180° apart)", "O2": "2 Ge at 1.82 and 2.14 Å and 2 Al at 1.99 Å", "O3": "1 Ge at 1.76 Å and 2 Al at 1.87 and 2.02 Å"}, "shortest_distances_of_other_pairs_Å": {"Ge–Ge": 2.95, "Al–Ge": 3.07, "Al–Al": 3.12}, "lowest_mixture_of_other_formulas": [{"formula": "Al2GeO5", "space_group": "P-1", "share_of_atoms": 0.727, "formation_energy_eV_per_atom": -2.762, "structure_is_by_analogy": true}, {"formula": "GeO2", "space_group": "P4_2/mnm", "share_of_atoms": 0.273, "formation_energy_eV_per_atom": -1.818, "structure_is_from": "the Materials Project"}], "energy_above_that_mixture_meV_per_atom": 123}, "measured": ["Measured on Al2Ge2O7 (C2/c): volume 11.39 Å³/atom (diffraction)."], "structure": {"cell": {"a": 5.969, "b": 8.294, "c": 4.853, "beta": 102.15}, "sites": [["Al", "4g", 0, 0.3116, 0], ["Ge", "4i", 0.25, 0, 0.39], ["O", "2c", 0, 0, 0.5], ["O", "4i", 0.43, 0, 0.7416], ["O", "8j", 0.2336, 0.1797, 0.1958]], "relaxed_in": "r²SCAN", "before_relaxation": {"source": "a calculated one from the Open Quantum Materials Database", "space_group": "C2/m", "cell": {"a": 6, "b": 8.288, "c": 4.857, "beta": 102.41}, "sites": [["Al", "4g", 0, 0.312, 0], ["Ge", "4i", 0.2489, 0, 0.3899], ["O", "2c", 0, 0, 0.5], ["O", "4i", 0.4309, 0, 0.7442], ["O", "8j", 0.2338, 0.1813, 0.1963]]}}, "notes_on_the_results": {"notes": ["Through its 6 O, Al shares edges with 3 Al and 2 Ge, and corners with 4 Ge. Through its 5 O, Ge shares edges with 2 Al and 1 Ge, and corners with 4 Al and 1 Ge (Ge–O–Ge 180°).", "Another structure of this formula, a measured one (COD 1001676) in space group C2/c, lies 95 meV per atom below the crystal. That structure has a formation energy of −2.477 eV per atom and 11.5 Å³ per atom, and is listed with 22 atoms in its primitive cell. On its own mesh of k-points, that structure's gap is 4.4 eV in r²SCAN.", "The relaxed crystal is itself among the listed phases, one built by analogy with a form of In₂Ge₂O₇.", "No moments survive from a start with parallel spins.", "The band gap is indirect, from a point near k = (0.3, 0, 0.2) to Γ. The least direct gap lies at Γ. Here k is in the reciprocal axes of the conventional cell."]}, "run_times": {"relaxation_and_ground_state": ["The learned potential PET-MAD, first guess at the structure, which DFT may not use (11 atoms): 12 s on 4 vCPUs (Intel Xeon).", "r²SCAN single point, 2 runs (11 atoms): 14 s (80 k-points, spin-polarised) and 14 s (360 k-points) on 4 vCPUs (AMD EPYC).", "r²SCAN relaxation (11 atoms, 80 k-points, 6 steps): 15 s on 4 vCPUs (AMD EPYC).", "r²SCAN single point with band energies (11 atoms, 80 k-points, bands at 173 k-points): 8 s on 16 vCPUs (AMD EPYC).", "r²SCAN single point with band energies (11 atoms, 80 k-points, bands at 15 k-points): 8 s on 4 vCPUs (AMD EPYC).", "Together these used 6.3 vCPU-minutes."]}}